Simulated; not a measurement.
{"formula": "La4B2CI5", "space_group": "C2/m", "property": "relaxed structure and formation energy", "method": {"name": "r²SCAN+rVV10", "program": "our DFT code"}, "notes": ["A learned potential took the relaxation's first steps, and DFT finished it. No distortion of lower symmetry was looked for, except any that an order of spins or orbitals brings, so the crystal may be unstable against one.", "The values with spin–orbit coupling rest on a further run, with no atom moved. All the others leave it out. In our tests on six compounds, our DFT code and VASP differed by 0.01 eV per atom on average in the coupling's effect on the formation energy.", "The hull is built from a list of measured and predicted phases of these elements, in the same method. Most of those were relaxed by a learned potential and then loosely by DFT, which in a few left the potential's cell as it was.", "The states at the Fermi level are averaged over about 0.1 eV.", "A label such as La1 counts that element's sites, in the structure's order.", "Our list of phases has no other structure of this formula, so none was compared."], "structure": {"cell": {"a": 23.518, "b": 4.277, "c": 18.871, "beta": 125.72}, "sites": [["La", "4i", 0.0049, 0, 0.5924], ["La", "4i", 0.0116, 0, 0.8734], ["La", "4i", 0.3426, 0, 0.3955], ["La", "4i", 0.3693, 0, 0.8972], ["B", "4g", 0, 0.1851, 0], ["B", "4i", 0.4964, 0, 0.0493], ["C", "4i", 0.4636, 0, 0.4758], ["I", "4i", 0.1615, 0, 0.2582], ["I", "4i", 0.1617, 0, 0.4794], ["I", "4i", 0.1792, 0, 0.7504], ["I", "4i", 0.1811, 0, 0.0172], ["I", "4i", 0.4836, 0, 0.2635]], "relaxed_in": "r²SCAN+rVV10", "before_relaxation": {"source": "a calculated one from the Materials Project", "space_group": "C2/m", "cell": {"a": 23.831, "b": 4.31, "c": 19.186, "beta": 125.9}, "sites": [["La", "4i", 0.0047, 0, 0.5915], ["La", "4i", 0.0123, 0, 0.8773], ["La", "4i", 0.3446, 0, 0.3968], ["La", "4i", 0.3712, 0, 0.8965], ["B", "4g", 0, 0.1847, 0], ["B", "4i", 0.4964, 0, 0.0471], ["C", "4i", 0.4645, 0, 0.476], ["I", "4i", 0.1612, 0, 0.2559], ["I", "4i", 0.1625, 0, 0.4832], ["I", "4i", 0.1768, 0, 0.7468], ["I", "4i", 0.1813, 0, 0.0236], ["I", "4i", 0.4822, 0, 0.2597]]}}, "values": {"formation_energy_eV_per_atom": -1.339, "energy_above_hull_meV_per_atom": 3, "cohesive_energy_eV_per_atom": 5.05, "band_gap_eV": 0.0, "states_at_fermi_level_per_eV_per_atom": 0.11, "unenhanced_sommerfeld_coefficient_mJ_per_K2_per_mol_of_atoms": 0.26, "density_g_per_cm3": 5.27, "volume_Å3_per_atom": 32.1, "magnetic_order": "none", "formation_energy_with_spin_orbit_eV_per_atom": -1.329, "band_gap_with_spin_orbit_eV": 0.0, "states_at_fermi_level_with_spin_orbit_per_eV_per_atom": 0.11, "dimensions_of_bonding": 3, "is_polar": false, "nearest_neighbours_Å": {"C–C": 1.39, "B–B": 1.58, "La–C": 2.31, "La–B": 2.66, "La–I": 3.23}, "neighbours": {"La1": "4 C (2 at 2.80 and 2 at 2.81 Å), 4 I (1 at 3.31, 2 at 3.34 and 1 at 3.38 Å) and 1 La at 3.36 Å", "La2": "4 B (2 at 2.66 and 2 at 2.68 Å) and 4 I (1 at 3.26, 1 at 3.31 and 2 at 3.41 Å)", "La3": "1 C at 2.31 Å and 5 I (2 at 3.23, 2 at 3.28 and 1 at 3.46 Å) [LaCI₅ octahedron, uneven bonds, angles 81 to 97°]", "La4": "4 B (1 at 2.68, 1 at 2.70 and 2 at 2.84 Å) and 5 I (2 at 3.29, 2 at 3.35 and 1 at 3.63 Å)", "B1": "3 B (1 at 1.58 and 2 at 1.67 Å) and 4 La (2 at 2.68 and 2 at 2.84 Å)", "B2": "3 B (2 at 1.67 and 1 at 1.97 Å, the nearest two 108° apart) and 4 La (2 at 2.66, 1 at 2.68 and 1 at 2.70 Å)", "C": "1 C at 1.39 Å and 5 La (1 at 2.31, 2 at 2.80 and 2 at 2.81 Å)", "I1 and I5": "4 La at 3.31 to 3.46 Å", "I2 and I4": "3 La at 3.23 to 3.31 Å", "I3": "4 La (2 at 3.28, 1 at 3.38 and 1 at 3.63 Å)"}, "lowest_mixture_of_other_formulas": [{"formula": "La4B4I5", "space_group": "C2/m", "share_of_atoms": 0.542, "formation_energy_eV_per_atom": -1.301, "structure_is_from": "the Materials Project"}, {"formula": "La4C2I5", "space_group": "C2/m", "share_of_atoms": 0.458, "formation_energy_eV_per_atom": -1.391, "structure_is_from": "the Materials Project"}], "energy_above_that_mixture_meV_per_atom": 3}, "notes_on_the_results": {"notes": ["Through its 0 to 4 C and 4 to 5 I, each La shares faces with 0 to 3 La, edges with 1 to 8 La, and corners with 1 to 9 La. That count leaves out B.", "The formation energy is relative to double hcp La, α-rhombohedral B, graphite and solid I₂.", "The relaxed crystal is itself among the listed phases, one from the Materials Project, and the Materials Project or the COD lists a sample in its space group.", "No lower state came from starting with parallel spins."], "on_the_method": {"known_error": "On compounds with a large volume per atom in our tests, it missed measured formation enthalpies by 0.06 eV per atom and volumes by 1.7% on average. Its competing phases and elements may have used any of our builds. Put on one zero, their energies agreed within 0.13 meV per atom in nine of ten, but about one magnetic run in fifty ended in another state."}}, "run_times": {"relaxation_and_ground_state": ["The learned potential PET-MAD, first guess at the structure, which DFT may not use (24 atoms): 21 s on 4 vCPUs (AMD EPYC).", "Our DFT code, r²SCAN+rVV10 single point, 5 runs (24 atoms): from 13 s (12 k-points, spin-polarised) to 41 s (144 k-points) on 16 vCPUs (AMD EPYC), summing to 2.0 min.", "Our DFT code, r²SCAN+rVV10 relaxation (24 atoms, 54 k-points, 6 steps): 46 s on 16 vCPUs (AMD EPYC).", "Our DFT code, r²SCAN+rVV10 single point with band energies (24 atoms, 81 k-points, bands at 114 k-points): 87 s on 16 vCPUs (AMD EPYC).", "Our DFT code, r²SCAN+rVV10 single point with density of states (24 atoms, 40 k-points, 320-point k-mesh for the density of states): 54 s on 16 vCPUs (AMD EPYC).", "Our DFT code, r²SCAN+rVV10+SOC single point with density of states (24 atoms, 40 k-points, 320-point k-mesh for the density of states): 2.5 min on 16 vCPUs (AMD EPYC).", "Together these used 2.1 vCPU-hours."]}}